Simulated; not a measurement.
{"step": "CH3CH2CH2CH3* → CH3CH2CH2CH2* + H*", "face": "Ru(10-15)", "about": "Part of a network of reactions for the thermal atomic layer deposition of Ru on itself. The slab was cut from the crystal at rev-vdW-DF2's lattice (a = 2.711, c = 4.276 Å), and is 7.2 Å thick, with its lowest 50% of atoms held. It has narrow (0001) terraces, between steps of both close-packed sorts. In rev-vdW-DF2's tests of this slab with Cl, CO and an adatom, a finer k-mesh than the energies' moved an energy of adsorption by up to 0.01 eV (0.6%), a wider cell (where the site was the same) by 0.01 eV (0.6%), and more held layers by 0.13 eV (7.0%), where the percentages are of those energies' mean size.", "method": "Plane-wave PAW DFT in our DFT code. rev-vdW-DF2 made the structures and vibrations, from starts that learned potentials proposed, and r²SCAN+rVV10, optB88-vdW and RPBE are single points on those structures. optB88-vdW is close kin to rev-vdW-DF2, so their agreement shows little, and RPBE has no dispersion, so it binds large fragments too weakly. A star marks what is adsorbed. Each fragment is alone in its cell on a clean face, where a film that grows is crowded and rough. Energies are electronic, with no zero-point energy unless they say so. The slab is Ru80, with its lowest 40 atoms held, in a cell of 1.35 nm² by 25 Å, with a dipole correction. Its k-mesh is 2×2 shifted for structures and 3×3 for energies, which are extrapolated from a Gaussian smearing of 0.2 eV. Each energy had a search for lower electronic states. rev-vdW-DF2's also tested for a magnet, and the other methods have spin only where it found one. Wavenumbers are with the slab held still, so by the reduced mass the stretch of a bond to one of its atoms is too low, by up to about half where that atom is much the lighter. Reactants and products are each at their lowest found, and apart, from runs that aren't among those timed here. Free molecules and solids were relaxed in rev-vdW-DF2 too, in cells and meshes of their own, and each method has one cutoff for them and the slab. Atoms count as bonded within 1.22 times the sum of their covalent radii plus 0.1 Å, and hollows of different stacking aren't told apart.", "search": "The learned potential PET-MAD began 18 scans and 40 guesses with the bonds half made, and refined the lowest, which it also tried at 24 other places. Another learned potential climbed from 32 copies of the lowest tops. DFT tried 3 of the lowest paths, and a lower one may exist. Moves between sites and conformers are taken to be faster than the step. One calculator jumped between all these structures, which is the likely cause of any warning on its trajectory's energy.", "known_errors": ["Against 15 barriers of small molecules on Ru, Rh, Ir and NiAl, derived from measurements (three are those of functionals that match molecular beams, one of them RPBE), the mean absolute error was 0.41 eV (46% of the mean size) in rev-vdW-DF2, 0.50 (55%) in r²SCAN+rVV10, 0.35 (39%) in optB88-vdW and 0.16 (18%) in RPBE. On average rev-vdW-DF2 put the 7 from the gas 0.56 eV (77%) too low, the 5 splittings on the surface 0.29 eV (31%) too low and the 3 recombinations 0.28 eV (22%) too high. In rev-vdW-DF2, 29 differences between them of over 0.2 eV (0.87 on average) were 58% off, and 86% had the right sign. So rev-vdW-DF2 missed our pass mark (0.2 eV and 25%, with differences under 50% off and 85% right in sign). RPBE met it. Trends between faces are barely tested. No measured case had a halogen, a precursor or a large ligand, or was on Mo or a silicide.", "A random 162 steps were searched again on PET-MAD alone, about three times as hard and from another seed. In rev-vdW-DF2 its top was over 0.1 eV lower (about 14% of a typical barrier) in 24, and that much higher in 11. Only 10 of the lower ones were converged saddles that lead to the products, and those were at most 0.5 eV lower.", "As a test of the program alone, VASP made r²SCAN+rVV10 single points on the same structures for 1099 steps of smaller fragments without spin. Its barriers differed from our DFT code's by a mean 0.004 eV (0.6% of their mean size), and by at most 0.03."], "outcome": "The top is a saddle that was converged on DFT's forces, with a negative curvature along its mode. DFT relaxations from its two sides gave the structures before and after it. Those could stop at 0.05 eV/Å, so either may be a shelf and no true minimum.", "top_above_the_reactants_eV": {"rev-vdW-DF2": 0.46, "r²SCAN+rVV10": 0.49, "optB88-vdW": 0.54, "RPBE": 0.72, "range": "0.26 eV, 47% of their mean size (0.08 eV without RPBE)"}, "top_above_the_free_molecule_eV": {"rev-vdW-DF2": -0.34, "r²SCAN+rVV10": -0.58, "optB88-vdW": -0.28, "RPBE": 0.9, "range": "1.48 eV, 282% of their mean size (0.30 eV without RPBE)", "signs": "differ, but only by RPBE's"}, "reaction_energy_eV": {"rev-vdW-DF2": -0.33, "r²SCAN+rVV10": -0.36, "optB88-vdW": -0.24, "RPBE": -0.18, "range": "0.18 eV, 65% of their mean size (0.12 eV without RPBE)", "signs": "agree"}, "rates": {"about": "By transition-state theory, at kT/h over the highest in free energy of the top and the two sides, with no tunnelling, diffusion or count of equivalent paths. Where two fragments meet, a constant is per site, and is to be multiplied by both coverages. The adsorbate's atoms vibrate harmonically on a rigid slab, with imaginary modes and those under 50 cm⁻¹ raised to that, which understates the entropy of what is loosely bound.", "°C": [200, 300, 400], "forward": {"rev-vdW-DF2_zero_point_change_to_the_top_eV": -0.17, "rev-vdW-DF2_prefactor_over_the_top_at_300_°C_per_s": "1.1e+12", "log10_rate_constant_per_s": {"rev-vdW-DF2": [8.9, 9.4, 9.9], "r²SCAN+rVV10": [8.6, 9.2, 9.7], "optB88-vdW": [8.1, 8.8, 9.3], "RPBE": [6.1, 7.1, 7.9], "range": [2.8, 2.3, 2.0], "range_without_RPBE": [0.8, 0.6, 0.6]}}, "backward": {"rev-vdW-DF2_zero_point_change_to_the_top_eV": 0.01, "rev-vdW-DF2_prefactor_over_the_top_at_300_°C_per_s": "5.6e+12", "log10_rate_constant_per_s": {"rev-vdW-DF2": [4.2, 5.8, 6.8], "r²SCAN+rVV10": [3.6, 5.2, 6.4], "optB88-vdW": [4.3, 5.8, 6.9], "RPBE": [3.1, 4.8, 6.0], "range": [1.2, 1.0, 0.9], "range_without_RPBE": [0.7, 0.6, 0.5]}}, "from_the_gas": {"about": "Of an ideal gas that is trapped at every collision, and then either leaves or takes this step, on 15 sites a nm².", "collisions_per_site_and_s_at_10_Pa": [11000.0, 9600.0, 8900.0], "log10_chance_per_collision": {"rev-vdW-DF2": [0.0, -0.2, -0.5], "r²SCAN+rVV10": [0.0, 0.0, 0.0], "optB88-vdW": [-0.1, -0.5, -0.8], "RPBE": [-12.1, -10.6, -9.6], "range": [12.1, 10.6, 9.6], "range_without_RPBE": [0.1, 0.5, 0.8]}}}, "in_rev-vdW-DF2": {"apart": {"CH3CH2CH2CH3*": "no bond to the slab", "CH3CH2CH2CH2*": "C to 2 Ru; C to 1 Ru; H to 1 Ru", "H*": "H to 2 Ru"}, "along_the_path": {"before": {"eV_against_the_top_on_the_structures_mesh": -0.46, "parting_C1–H3_Å": 1.12, "bonded": "no bond to the slab"}, "top": {"eV_against_the_top_on_the_structures_mesh": 0.0, "parting_C1–H3_Å": 1.53, "bonded": "C to 1 Ru; H to 2 Ru; H to 1 Ru"}, "after": {"eV_against_the_top_on_the_structures_mesh": -0.39, "parting_C1–H3_Å": 2.5, "bonded": "C to 1 Ru (×2); H to 2 Ru; H to 1 Ru"}}, "at_the_top": {"bonds_to_the_slab_Å": {"C1–Ru(s)": [2.2], "H3–Ru(s)": [1.77, 1.98], "H9–Ru(s)": [1.96]}, "own_bonds_Å": {"C1–C5": 1.52, "C5–C8": 1.53, "C8–H9": 1.15, "C8–C11": 1.52}, "bader_charge_e": -0.12, "bader_charges_e": {"C1": -0.18, "C5": 0.06, "C8": -0.02, "C11": 0.03}, "work_function_eV": {"clean": 4.87, "with_it": 4.32}, "d_band_centre_of_the_bonded_atoms_when_clean_eV": -1.39, "largest_move_of_a_slab_atom_Å": 0.09, "wavenumbers_cm-1": "836i 48 69 108 118 183 236 252 269 355 429 555 746 795 850 869 963 974 1036 1040 1119 1155 1173 1233 1240 1311 1356 1361 1412 1429 1433 1449 1478 2342 2790 2809 2880 2920 2927 2984 2993 3001", "structure_Å": "C1 0.00 0.00 1.80; H2 1.04 0.10 2.20; H3 -0.55 -0.08 0.38; H4 -0.55 0.92 2.05; C5 -0.68 -1.23 2.38; H6 -0.75 -1.12 3.48; H7 -1.73 -1.29 2.01; C8 0.02 -2.54 2.05; H9 -0.22 -2.73 0.94; H10 1.12 -2.45 2.23; C11 -0.53 -3.77 2.77; H12 -0.41 -3.66 3.86; H13 -0.02 -4.69 2.45; H14 -1.60 -3.89 2.55; Ru(s) 1.15 0.10 -0.08; Ru(s) -1.17 -0.16 -1.50; Ru(s) 1.44 -2.63 -0.10"}}, "notes": ["In RPBE the reactant lies above the free molecule at this structure, so that method's rates here mean little.", "No barrier was sought between the gas and its adsorbed state."], "run_times": ["a search for a fragment's poses with the learned potential PET-MAD (94 atoms): 713 s on 16 vCPUs (Intel Xeon).", "a search for a step's saddles with the learned potential PET-MAD (94 atoms): 799 s on 16 vCPUs (Intel Xeon).", "rev-vdW-DF2 search for a saddle and its ends in our DFT code, with the learned potential PET-MAD choosing the steps (94 atoms): 5,180 s on 16 vCPUs (Intel Xeon).", "rev-vdW-DF2 relaxation of a slab in our DFT code (80 atoms): 45 s on 16 vCPUs (AMD EPYC).", "rev-vdW-DF2 single point on a slab in our DFT code, with a search for lower electronic states, 3 runs (80 to 94 atoms): 31 to 888 s each on 16 vCPUs (AMD EPYC, Intel Xeon).", "r²SCAN+rVV10 single point on a slab in our DFT code, with a search for lower electronic states, 2 runs (80 to 94 atoms): 170 to 738 s each on 16 vCPUs (AMD EPYC, Intel Xeon).", "optB88-vdW single point on a slab in our DFT code, with a search for lower electronic states, 2 runs (80 to 94 atoms): 45 to 64 s each on 16 vCPUs (AMD EPYC).", "RPBE single point on a slab in our DFT code, with a search for lower electronic states, 2 runs (80 to 94 atoms): 39 to 78 s each on 16 vCPUs (AMD EPYC).", "searches for saddles and their ends with a learned potential, and not DFT (94 atoms): 22 s on one shared H100.", "rev-vdW-DF2 force constants of an adsorbate by finite differences in our DFT code, 3 runs (94 atoms): 1,024 to 1,400 s each on 16 vCPUs (AMD EPYC, Intel Xeon)."]}